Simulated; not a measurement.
{"formula": "TlRuBrCl6", "space_group": "P1", "property": "magnetic ground state among collinear orders", "method": {"name": "r²SCAN+rVV10", "program": "dft", "known_error": "On insulators without a U in our tests, it told rightly whether a magnet has a net moment or is an antiferromagnet in 124 of 135, missed measured ordered moments by 0.4 μB on average, and gave an order to 9 of 22 that really have none. Its competing phases and elements may have used any of our builds. Put on one zero, their energies agreed within 0.13 meV per atom in nine of ten, but about one magnetic run in fifty ended in another state."}, "notes": ["The moments are spins alone, and a site's is that within a sphere whose radius is about 0.4 of its atom's shortest bond. That holds only a third to three quarters of a 4d or 5d ion's spin.", "A label such as Cl1 counts that element's sites, in the structure's order.", "The values with spin–orbit coupling rest on a further run, with no atom moved and the spins started along c. All the others leave it out.", "Without a U, the gap in r²SCAN+rVV10 of a compound with moments on an open d shell can be several times too narrow.", "The magnetic orders were compared without spin–orbit coupling, which is strong on Ru, and can change which is lowest."], "caution": "Some of these results are doubtful; see the notes after them.", "values": {"magnetic_order": "antiferromagnetic", "kind_of_order_is_decided_in_this_method": true, "net_moment_μB_per_formula_unit": 0.0, "site_moments_μB": {"Ru": [1.24, -1.24], "Cl1": [0.03, -0.03], "Cl2": [0.11, -0.11], "Cl4": [0.04, -0.04], "Cl5": [0.13, -0.13]}, "with_spin_orbit": {"sizes_of_spin_moments_μB": {"Ru": 1.23}}, "without_it_on_the_same_k_points": {"sizes_of_spin_moments_μB": {"Ru": 1.24}}, "list_of_orders": [{"order": "the ground state's order (spins opposed in all of the Ru–Ru pairs at 6.56 Å, all at 6.87 Å and all at 7.17 Å)", "energy_meV_per_magnetic_atom": -3.9}, {"order": "spins opposed in all of the Ru–Ru pairs at 6.56 Å, none at 6.87 Å and all at 7.17 Å", "energy_meV_per_magnetic_atom": -2.7}, {"order": "spins opposed in none of the Ru–Ru pairs at 6.56 Å, all at 6.87 Å and all at 7.17 Å", "energy_meV_per_magnetic_atom": -1.2}, {"order": "spins opposed in none of the Ru–Ru pairs at 6.56 Å, all at 6.87 Å and none at 7.17 Å", "energy_meV_per_magnetic_atom": -0.8}, {"order": "parallel spins", "energy_meV_per_magnetic_atom": 0}]}, "structure": {"cell": {"a": 7.169, "b": 6.555, "c": 6.861, "alpha": 67.93, "beta": 66.58, "gamma": 66.43}, "sites": [["Tl", "1a", 0, 0, 0], ["Ru", "1a", 0.3949, 0.3744, 0.742], ["Br", "1a", -0.0024, 0.9921, 0.5093], ["Cl", "1a", 0.099, 0.475, 1.0279], ["Cl", "1a", 0.1834, 0.359, 0.5748], ["Cl", "1a", 0.3521, 0.7706, 0.5394], ["Cl", "1a", 0.4571, 0.9919, 0.9318], ["Cl", "1a", 0.6154, 0.4278, 0.8721], ["Cl", "1a", 0.6797, 0.2783, 0.4294]], "relaxed_in": "r²SCAN+rVV10", "starting_structure": "a calculated one from the Alexandria database"}, "ground_state": {"method": "r²SCAN+rVV10", "program": "dft", "energy_above_hull_meV_per_atom": 84}, "notes_on_the_results": {"notes": ["By their coarse meshes of k-points, the list's energies can be several meV off.", "The crystal's relaxation moved far from the starting structure.", "The crystal's strongest bonds, judged by their lengths, formed layers before its relaxation, and now form a three-dimensional network.", "Spins are opposed in all of the Ru–Ru pairs at 6.56 Å and in all at 6.86 Å. The spins form alternating (111) layers, 5.3 Å apart. With its spins parallel, the net moment is 2.00 μB per formula unit, which counts the spin outside the spheres too.", "This is the lowest state found from 13 collinear starts. The list's distances and energies, per Ru, are from rougher runs with fewer k-points, on the structure relaxed from parallel spins. With the two compared states relaxed and with the full k-points, this state lies 4.0 meV per Ru below parallel spins. The list leaves out further states, from −0.1 up."]}}